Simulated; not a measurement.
{"film": "amorphous In–Zn oxide (In:Zn = 1:1)", "defect": "one added H", "method": "Plane-wave PAW DFT in VASP 6.6.1, with the potentials In_d, Ga_d_GW, Zn, O and H, at 450 eV, in a periodic amorphous cell of about 72 metal atoms, made self-consistent at the one k-point (¼, ¼, ¼). Each run begins with a rough one in PBEsol, which in a charged cell gives a BRMIX warning, as it starts from neutral atoms. Every run is a single point at a structure that r²SCAN relaxed in our DFT code, in a cell that a learned potential had quenched. A defect's structure is a minimum from a search about one site. It needn't be the lowest there, nor its charge the stable one. The cell has one defect for about 100 O, and a uniform background cancels any charge. Its O are matched to the perfect film's by the least movement, which also names any vacant site, and a distance from the defect is from the nearest of that site and its H. r²SCAN and LAK are meta-GGAs, and HSE06 is a screened hybrid. A quadrupole coupling, as NMR sees it, is C_Q = eQV_zz/h, where V_zz is the largest principal value in size of the electric field gradient at the nucleus, with the atoms at rest and no spin. η is that tensor's asymmetry, from 0 to 1, and near 1 the sign of C_Q means little. Q is 2.85783 for ²H, −25.58 for ¹⁷O, 772 for ¹¹⁵In, 107 for ⁷¹Ga and 122 for ⁶⁷Zn, in mb (Pyykkö, Mol. Phys. 116, 1328, 2018), the last good to 8%. The cores are frozen, so their polarisation is left out. The atoms described are any H, any hydroxyl's O, the nearest metal to any H on metal and, where electrons are trapped, the nearby metal or pair of metals whose spheres gain most s electrons in r²SCAN. Beside an H, those must also match the metals that hold the electrons in our DFT code. If that leaves no O or no metal, the most changed one is added, which is that within 4 Å whose 1s level the defect moves most, up or down. In, Ga and Zn count as bonded to O within 2.65, 2.35 and 2.5 Å, and to H within 2.45, 2.2 and 2.25, and H to O within 1.3.", "film's_making": "The film is modelled by 7 cubic, periodic and stoichiometric cells of 162 atoms, with no surface and no hydrogen of their own. A learned potential cooled each from a melt, at 10 K/ps from 1,900 to 700 K, at no pressure. 5 more of this film's cells were dropped for beginning to crystallise. r²SCAN relaxed the cells to zero pressure, though a cube keeps a shear stress of about 1 GPa, and aged them: it put a vacancy (neutral, and +2) or a proton at each O, or a hydride beside each metal atom, relaxed, undid that and relaxed again, and kept any form that was over 0.04 eV lower with no O–O or metal–metal bond. A wider search can still find lower ones. A sputtered or ALD film isn't made so, and its structure may differ.", "known_errors": "Against PySCF's r²SCAN with all electrons in 11 small molecules, the gradients at In, Ga and Zn were on average 10 to 12% too small with the usual potentials, and 2 to 4% with semicore ones, which free the next s and p shells. With either they were about 4% too small at O, and 3% too large at H. In four cells of amorphous InGaZnO₄, semicore potentials raised In's by 10%, Ga's by 9% and Zn's by 4%. No value here is corrected for that. In five defects' cells with the usual potentials, a cutoff of 600 eV or four k-points moved an element's in r²SCAN by under 1% on average. No larger cell was tried, and no second code has repeated a film.", "lab_check": "Against seven measured couplings of Zn, Ga and O in crystalline oxides and hydroxides, r²SCAN's median miss was 20%, which misses our bar of 15%, LAK's 20% and HSE06's 18%. r²SCAN's were 20 to 26% too small at three Ga, 43% at the one Zn, and up to 17% too large at three O. With semicore potentials, which we tried afterwards, its median miss was 18%. We found none at In or H, or in a film.", "series": "Quadrupole couplings: added H atoms in amorphous In–Zn oxide (In:Zn = 1:1)", "cell": {"name": "cell 2, site 75", "atoms_with_no_defect": "In36 Zn36 O90", "side_Å": 12.77, "film's_density_g/cm³": 6.32}, "charge": "−1", "hydrogen_is": "a hydroxyl", "atoms_within_4_Å_of_the_defect_or_described_below,_by_their_numbers_in_this_cell,_xyz_in_Å": "H 162: 0.00 0.00 0.00; O 113: 0.01 0.79 0.57; In 17: -0.15 -1.69 -1.48; In 20: 1.13 0.03 2.42; Zn 61: 0.02 2.75 -0.35; In 18: -2.09 1.25 1.40; O 112: -0.30 1.97 -2.18; O 114: -2.07 -0.86 -2.04; Zn 64: 2.79 1.16 -0.30; O 83: 0.14 -1.87 2.44; O 75: 2.94 -0.03 1.21; Zn 54: -2.10 1.13 -2.15; Zn 46: 1.14 0.87 -2.96; O 90: -0.80 0.96 3.05; O 131: 1.26 -1.08 -2.86; O 161: -2.89 -0.75 1.43; In 2: 0.36 -3.23 0.78; O 92: 1.92 2.87 0.05; O 73: -3.10 1.55 -0.53; O 91: 2.32 -2.82 -0.30; O 119: -1.43 3.27 0.88; In 28: -3.11 -1.90 -0.49; O 87: 2.87 1.11 -2.20; Zn 55: 2.91 -1.66 -2.03; O 115: -2.00 -3.40 0.61", "about_this_form": ["In r²SCAN this form's highest filled level lies over the conduction edge or within 0.3 eV of it, so in a larger cell the band may take its electrons.", "Its H is bonded as at charge +1, and metals nearby trap the two further electrons. Except in Ga-rich films with no In, such forms nearly always lie over their site's form at +1 in HSE06, even with the Fermi level at the conduction edge.", "The film doesn't go back once this defect is undone, so its changes include a lasting rearrangement."], "nuclei": [{"nucleus": "²H of atom 162", "is": "a hydroxyl's H", "neighbours_(and_how_many_O_each_metal_has)": "nearest O at 0.972 and 2.95 Å; its O has Zn at 2.17 Å (5 O), In at 2.28 Å (6 O), In at 2.30 Å (6 O)", "C_Q_MHz": {"r²SCAN": 0.292, "LAK": 0.291, "HSE06": 0.294}, "η": {"r²SCAN": 0.03, "LAK": 0.03, "HSE06": 0.03}}, {"nucleus": "¹⁷O of atom 113", "is": "a hydroxyl's O", "neighbours_(and_how_many_O_each_metal_has)": "Zn at 2.17 Å (5 O), In at 2.28 Å (6 O), In at 2.30 Å (6 O); H at 0.972 Å", "from_the_defect_Å": 0.97, "in_the_perfect_film": "In at 2.11 Å (5 O), In at 2.30 Å (6 O), In at 2.31 Å (6 O), Zn at 2.45 Å (5 O)", "moved_from_there_Å": 0.57, "in_the_perfect_film_in_r²SCAN": {"C_Q_MHz": 3.38, "η": 0.9}, "C_Q_MHz": {"r²SCAN": -6.53, "LAK": -6.79, "HSE06": -6.52}, "η": {"r²SCAN": 0.47, "LAK": 0.43, "HSE06": 0.48}}, {"nucleus": "¹¹⁵In of atom 17", "is": "a metal with a share of the trapped electrons", "neighbours": "O at 2.06, 2.15 and 2.17 Å; nearest metal In at 2.78 Å", "from_the_defect_Å": 2.25, "in_the_perfect_film": "O at 2.05, 2.11, 2.14, 2.15 and 2.57 Å; nearest metal In at 3.11 Å", "moved_from_there_Å": 0.56, "s_electrons_gained_in_r²SCAN": 0.23, "in_the_perfect_film_in_r²SCAN": {"C_Q_MHz": 232, "η": 0.85}, "C_Q_MHz": {"r²SCAN": -348, "LAK": -373, "HSE06": -374}, "η": {"r²SCAN": 0.71, "LAK": 0.66, "HSE06": 0.7}}], "other_atoms_within_4_Å": {"columns": "the atom (and its neighbours), its distance from the defect in Å, C_Q in MHz in the perfect film in r²SCAN, the same here in r²SCAN, LAK and HSE06, and η here in r²SCAN", "rows": ["In 20 (6 O) 2.67 -205 -108 -108 -114 0.80", "Zn 61 (5 O) 2.77 22.1 -10.7 -11.0 -11.2 0.67", "In 18 (6 O) 2.81 173 193 193 204 0.32", "O 112 (InZn3) 2.95 0.88 1.40 1.33 1.46 0.57", "O 114 (In3Zn) 3.03 -1.92 -1.93 -1.92 -2.05 0.08", "Zn 64 (4 O) 3.04 23.7 23.1 23.5 23.8 0.89", "O 83 (In4) 3.07 1.70 -2.09 -1.95 -2.26 0.76", "O 75 (In3Zn) 3.18 2.75 2.30 2.12 2.44 0.54", "Zn 54 (4 O) 3.21 -14.4 13.6 13.9 13.9 0.81", "Zn 46 (4 O) 3.29 -15.6 16.4 16.6 16.5 0.71", "O 90 (In2Zn2) 3.30 2.73 2.38 2.28 2.43 0.54", "O 131 (In2Zn2) 3.30 -2.57 -1.62 -1.55 -1.68 0.74", "O 161 (In4) 3.31 -2.08 -1.50 -1.35 -1.64 0.88", "In 2 (5 O) 3.34 256 223 226 234 0.55", "O 92 (InZn3) 3.46 -1.13 -1.35 1.28 -1.41 0.95", "O 73 (InZn3) 3.51 1.41 1.76 1.66 1.85 0.76", "O 91 (In3Zn) 3.66 -2.61 2.34 2.19 2.54 0.85", "O 119 (InZn3) 3.67 2.16 -1.79 -1.71 -1.83 0.60", "In 28 (5 O) 3.67 293 -164 -161 -173 0.58", "O 87 (Zn4) 3.79 1.88 1.88 1.79 1.94 0.60", "Zn 55 (4 O) 3.92 30.6 -28.4 -28.8 -29.6 0.87", "O 115 (In4) 3.99 2.96 2.59 2.44 2.88 0.25"]}, "run_times": ["r²SCAN ground state, with core levels and field gradients, in VASP, 2 runs (162 to 163 atoms): 503 to 1,083 s each on 16 vCPUs (AMD EPYC, Intel Xeon).", "LAK ground state, with core levels and field gradients, in VASP (163 atoms): 1,090 s on 16 vCPUs (AMD EPYC).", "HSE06 ground state, with core levels and field gradients, in VASP (163 atoms): 3,472 s on 16 vCPUs (AMD EPYC)."]}